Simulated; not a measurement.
{"formula": "Sc3CuAl3Ge2", "space_group": "P-62m", "property": "electric field gradients and quadrupole couplings", "method": {"name": "r²SCAN", "program": "dft", "known_error": "In our tests on 74 crystals, 83 quadrupole couplings of various elements lay typically 10% from the measured ones, and within 25% four times in five, though small ones can be far off."}, "notes": ["The gradients are for atoms at rest. Vzz is the tensor's principal value of largest size. A coupling is the size of eQVzz/h, for the isotope's tabulated quadrupole moment Q (Stone, IAEA, INDC(NDS)-0833, 2021)."], "caution": "Some of these results are doubtful; see the notes after them.", "values": {"sites": {"Sc": {"Vzz_1e21_V_per_m2": 0.56, "asymmetry": 0.56, "isotope": "45Sc", "quadrupole_coupling_size_MHz": 2.97, "highest_NQR_line_MHz": 0.616}, "Cu": {"Vzz_1e21_V_per_m2": -1.77, "asymmetry": 0.0, "Vzz_axis": "along c", "isotope": "63Cu", "quadrupole_coupling_size_MHz": 9.4, "highest_NQR_line_MHz": 4.7}, "Al": {"Vzz_1e21_V_per_m2": -0.81, "asymmetry": 0.64, "isotope": "27Al", "quadrupole_coupling_size_MHz": 2.87, "highest_NQR_line_MHz": 0.806}, "Ge": {"Vzz_1e21_V_per_m2": -7.03, "asymmetry": 0.0, "isotope": "73Ge", "quadrupole_coupling_size_MHz": 33.3, "highest_NQR_line_MHz": 5.55}}}, "structure": {"cell": {"a": 6.717, "c": 3.954}, "sites": [["Sc", "3f", 0.4039, 0, 0], ["Cu", "1a", 0, 0, 0], ["Al", "3g", 0.7633, 0, 0.5], ["Ge", "2d", "1/3", "2/3", 0.5]], "relaxed_in": "r²SCAN", "starting_structure": "a calculated one from the Alexandria database"}, "ground_state": {"method": "r²SCAN", "program": "dft", "energy_above_hull_meV_per_atom": 0, "magnetic_order": "none"}, "notes_on_the_results": {"notes": ["By Löwdin's projections, Cu's d orbitals hold 9.68 electrons, and dxy + dx²−y² − (dxz + dyz)/2 − dz² is +0.01, with z along the axis of Vzz. These counts move charge from anions to cations, so they compare only between sites with like neighbours, and to about 0.03 electron. A positive imbalance makes Vzz more positive, but uneven p orbitals, which aren't counted, often outweigh it.", "At Sc, Al and Ge, a coarser mesh of k-points may change the gradient by up to a quarter, or by 0.04 × 10²¹ V/m² where it is small."]}, "run_times": {"this_property": ["r²SCAN single point with electric field gradients (9 atoms, 3,024 k-points): 17 s on 16 vCPUs (AMD EPYC).", "r²SCAN single point with electric field gradients (9 atoms, 1,600 k-points): 33 s on 4 vCPUs (AMD EPYC).", "r²SCAN single point (9 atoms, 832 k-points): 26 s on 4 vCPUs (AMD EPYC).", "Together these used 8.5 vCPU-minutes."]}}